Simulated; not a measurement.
{"material": "AlN with Y on 16.7% of the cation sites, with the dopants in quasi-random arrangement 4, stress-free", "wanted": "its permittivity, stiffness and piezoelectric constants", "series": ["AlN with 8 Y on cation sites, in a cell of 48 formula units, stress-free: the dopants' arrangement changes", "AlN with 8 X on cation sites, in a cell of 48 formula units, with the dopants in quasi-random arrangement 4, stress-free: the element X changes", "AlN with n Y on cation sites, in a cell of 48 formula units, with the dopants in quasi-random arrangement 4, stress-free: the number n changes"], "method": "Plane-wave PAW DFT in our DFT code, at 0 K, in a neutral periodic cell of 48 formula units, Al40Y8N48, with a smooth cutoff centred at 570 eV (510 in HSE06). Structures were searched with the learned potential PET-MAD, and relaxed on the forces of r²SCAN+rVV10. The cations are in one fixed quasi-random arrangement. The cell's a and c are relaxed, and it keeps its hexagonal shape. Values in r²SCAN, PBEsol, LDA and HSE06 are each relaxed again in that functional, on its own lattice. Gaps are between the last filled and the first empty level on four k-points that include Γ, after a search for lower electronic states. Optical permittivities and Born charges are by perturbation theory, on k-points that our DFT code refines. The ions' harmonic response, the stiffness and the Berry phases are by finite differences on the k-point (¼, ¼, ¼), and in HSE06 on those four points.", "definitions": "Permittivities are relative and at fixed strain, stiffnesses are at fixed field, and piezoelectric constants are the proper ones. All are those of one domain, with no part from moving walls, hopping defects or a change of phase. Axis 3 is c, from a cation to the anion that it bonds along c, and the tensors are averaged about it. d33f = e33/C33 and e31f = e31 − e33·C13/C33 are a clamped film's, kt² = e33²/(e33² + ε₀·ε33·C33), and the sound speed is the longitudinal one at open circuit. The effective polar frequency is that at which one vibration with all the Born charges' strength would give the ions' part of the permittivity. The shifts are means along axis 3, for a field or a strain along it, and linearity is tested only there. Coordinations are Hoppe's effective ones.", "known_errors": ["Mean errors of r²SCAN+rVV10 against measurements at room temperature, with marks that were set beforehand: undoped wurtzites' stiffness, 5% on 15 values (mark 10%); undoped wurtzites' piezoelectric constants, 17% on 6 values (mark 20%); undoped wurtzites' static permittivity, 8% on 5 values (mark 15%); AlScN's stiffness, 5% on 14 values (mark 10%) and 8% on 6 changes with doping (mark 50%); AlScN's piezoelectric constants e, 10% on 11 values (mark 20%) and 22% on 2 changes with doping (mark 50%); AlScN's piezoelectric constants d, 13% on 7 values (mark 30%); d33 in wurtzite alloys other than AlScN, 57% on 4 values (mark 30%), which misses; their gain in d33, 37% on 6 changes with doping (mark 50%); AlN alloys' coupling, 36% on 7 values (mark 30%) and 65% on 2 changes with doping (mark 50%), which misses; AlN alloys' sound speed, 6% on 5 values (mark 7%) and 20% on 3 changes with doping (mark 50%); AlN alloys' static permittivity, 19% on 8 values (mark 20%); wurtzites' optical permittivity, 12% on 11 values (mark 10%) and 37% on 5 changes with doping (mark 50%), which misses.", "For AlN and its alloys alone, the sizes were off by these amounts: static permittivity −35 to +15% (9 values); constants e −13 to +24% (14 values); constants d −22 to +28% (9 values); coupling −4 to +94% (7 values); stiffness −16 to +14% (19 values); optical permittivity −6 to −3% (3 values).", "Most alloys' measured values are films' or resonators', and laboratories differ by up to about half, so that error may not all be the method's. Strained films, GaN's piezoelectric constants and hosts other than AlN, GaN and ZnO weren't checked against measurements.", "Against denser k-meshes, in three alloys, the semilocal permittivities, stiffnesses and e33 moved by 0.2% at most, and the shears' e by under 2%.", "In 8 polar cells VASP, along our DFT code's patterns of shifts, differed on average by 12.6% in the ions' part of ε33, 1.2% in e33 and 0.3% in C33.", "In 12 nitride alloys, the standard deviation between two or three quasi-random arrangements was 0 to 8% in e33, 1 to 12% in d33f and 0 to 5% in ε33."], "phases": {"wurtzite": {"static_permittivity_33": {"r²SCAN+rVV10": 11.53, "r²SCAN": 11.57, "PBEsol": 12.31, "LDA": 12.01, "HSE06": 11.51}, "static_permittivity_11": {"r²SCAN+rVV10": 9.08, "r²SCAN": 9.1, "PBEsol": 9.61, "LDA": 9.42, "HSE06": 8.94}, "optical_permittivity_33": {"r²SCAN+rVV10": 4.88, "r²SCAN": 4.86, "PBEsol": 5.35, "LDA": 5.25, "HSE06": 4.72}, "optical_permittivity_11": {"r²SCAN+rVV10": 4.71, "r²SCAN": 4.69, "PBEsol": 5.14, "LDA": 5.07, "HSE06": 4.55}, "e33_C_per_m2": {"r²SCAN+rVV10": 1.94, "r²SCAN": 1.88, "PBEsol": 2.05, "LDA": 2.12, "HSE06": 1.97}, "e31_C_per_m2": {"r²SCAN+rVV10": -0.72, "r²SCAN": -0.69, "PBEsol": -0.75, "LDA": -0.78, "HSE06": -0.72}, "e15_C_per_m2": {"r²SCAN+rVV10": -0.33, "r²SCAN": -0.31, "PBEsol": -0.34, "LDA": -0.36, "HSE06": -0.32}, "d33_pm_per_V": {"r²SCAN+rVV10": 10.6, "r²SCAN": 10.2, "PBEsol": 12.8, "LDA": 12.7, "HSE06": 11.0}, "d31_pm_per_V": {"r²SCAN+rVV10": -4.2, "r²SCAN": -4.0, "PBEsol": -5.0, "LDA": -5.0, "HSE06": -4.3}, "d15_pm_per_V": {"r²SCAN+rVV10": -3.4, "r²SCAN": -3.2, "PBEsol": -3.8, "LDA": -3.8, "HSE06": -3.2}, "d33f_pm_per_V": {"r²SCAN+rVV10": 7.04, "r²SCAN": 6.83, "PBEsol": 8.15, "LDA": 8.06, "HSE06": 7.25}, "e31f_C_per_m2": {"r²SCAN+rVV10": -1.54, "r²SCAN": -1.48, "PBEsol": -1.69, "LDA": -1.76, "HSE06": -1.57}, "thickness_coupling_kt2_percent": {"r²SCAN+rVV10": 11.8, "r²SCAN": 11.1, "PBEsol": 13.3, "LDA": 13.9, "HSE06": 12.3}, "C33_GPa": {"r²SCAN+rVV10": 275, "r²SCAN": 275, "PBEsol": 252, "LDA": 263, "HSE06": 272}, "C11_GPa": {"r²SCAN+rVV10": 322, "r²SCAN": 321, "PBEsol": 302, "LDA": 316, "HSE06": 323}, "C12_GPa": {"r²SCAN+rVV10": 144, "r²SCAN": 141, "PBEsol": 139, "LDA": 148, "HSE06": 143}, "C13_GPa": {"r²SCAN+rVV10": 117, "r²SCAN": 115, "PBEsol": 115, "LDA": 122, "HSE06": 117}, "C44_GPa": {"r²SCAN+rVV10": 98, "r²SCAN": 98, "PBEsol": 91, "LDA": 94, "HSE06": 100}, "sound_speed_along_c_km_per_s": {"r²SCAN+rVV10": 9.15, "r²SCAN": 9.13, "PBEsol": 8.84, "LDA": 8.97, "HSE06": 9.11}, "gap_eV": {"r²SCAN+rVV10": 3.85, "r²SCAN": 3.88, "PBEsol": 3.23, "LDA": 3.41, "HSE06": 4.63}, "lattice_constants_A": {"r²SCAN+rVV10": [3.231, 5.056], "r²SCAN": [3.234, 5.066], "PBEsol": [3.237, 5.053], "LDA": [3.212, 5.011], "HSE06": [3.232, 5.049]}, "what_explains_them_in_r²SCAN+rVV10": {"c_over_a": 1.565, "mean_u": 0.3884, "least_and_most_buckling_of_a_column_A": [0.4, 0.65], "volume_per_cation_site_A3": 22.85, "density_g_per_cm3": 3.729, "by_element": {"Al": {"coordination": 3.9, "bond_A": 1.909, "bader_charge_e": 2.49, "born_charge_11_33_e": [2.57, 2.73], "shift_against_N_pm_per_MV_per_cm": 0.26, "shift_against_N_pm_per_percent_of_strain": 0.87}, "Y": {"coordination": 4.0, "bond_A": 2.2, "bader_charge_e": 1.96, "born_charge_11_33_e": [3.19, 3.34], "shift_against_N_pm_per_MV_per_cm": 0.44, "shift_against_N_pm_per_percent_of_strain": 2.71}, "N": {"coordination": 3.7, "bond_A": 1.925, "bader_charge_e": -2.4, "born_charge_11_33_e": [-2.68, -2.84]}}, "largest_shear_stress_that_the_held_shape_leaves_GPa": 1.4, "effective_polar_frequency_11_33_per_cm": [603, 518], "ions'_part_of_the_permittivity_33": {"linear": 6.65, "between fields of ±1 MV/cm": 6.64}, "with_the_ions_clamped": {"e33_C_per_m2": -0.48, "C33_GPa": 401}, "ions'_part_of_e33_C_per_m2": {"linear": 2.42, "between strains of ±0.5%": 2.43}}}}, "changes": {"from": "AlN with Y on 16.7% of the cation sites, stress-free", "the wurtzite phase's static permittivity along c": {"r²SCAN+rVV10": 0.18, "r²SCAN": 0.17, "PBEsol": 0.19, "LDA": 0.18, "HSE06": 0.17, "methods_agree_on_the_sign": "yes"}, "the wurtzite phase's e33, in C/m²": {"r²SCAN+rVV10": 0.15, "r²SCAN": 0.14, "PBEsol": 0.14, "LDA": 0.14, "HSE06": 0.14, "methods_agree_on_the_sign": "yes"}, "the wurtzite phase's d33 with its plane clamped, in pm/V": {"r²SCAN+rVV10": 0.89, "r²SCAN": 0.85, "PBEsol": 0.97, "LDA": 0.94, "HSE06": 0.87, "methods_agree_on_the_sign": "yes"}, "the wurtzite phase's thickness coupling kt², in %": {"r²SCAN+rVV10": 1.9, "r²SCAN": 1.8, "PBEsol": 2.0, "LDA": 2.1, "HSE06": 1.9, "methods_agree_on_the_sign": "yes"}, "the wurtzite phase's C33, in GPa": {"r²SCAN+rVV10": -16, "r²SCAN": -16, "PBEsol": -13, "LDA": -15, "HSE06": -15, "methods_agree_on_the_sign": "yes"}}, "r²SCAN+rVV10_structure_of_the_wurtzite_phase": {"cell_A": [[9.692, 0.0, 0.0], [0.0, 11.191, 0.0], [0.0, 0.0, 10.112]], "fractional_positions": {"Al": "0.9928 0.9980 0.0001; 0.1528 0.2514 0.0054; 0.9985 0.1619 0.2460; 0.1615 0.4234 0.2559; 0.9976 0.9921 0.4985; 0.9998 0.1643 0.7545; 0.1569 0.4150 0.7523; 0.9921 0.4989 0.0003; 0.1568 0.7537 0.9995; 0.0089 0.6692 0.2510; 0.1608 0.9194 0.2553; 0.9990 0.5070 0.5020; 0.1648 0.7512 0.4990; 0.0023 0.6647 0.7499; 0.1536 0.9114 0.7452; 0.3264 0.1676 0.2573; 0.4888 0.4147 0.2637; 0.3335 0.9930 0.5133; 0.4988 0.2555 0.5133; 0.3239 0.1713 0.7490; 0.5019 0.4264 0.7418; 0.5048 0.7475 0.9887; 0.3266 0.6636 0.2592; 0.3279 0.5075 0.5049; 0.5002 0.7428 0.5139; 0.3288 0.6758 0.7455; 0.5093 0.9122 0.7553; 0.6849 0.9925 0.9991; 0.8475 0.2524 0.9939; 0.8447 0.4146 0.2495; 0.8303 0.2570 0.5077; 0.6755 0.1655 0.7566; 0.8352 0.4179 0.7504; 0.6752 0.4968 0.9961; 0.8461 0.7495 0.9946; 0.8521 0.9097 0.2463; 0.6691 0.4990 0.5054; 0.8394 0.7435 0.5061; 0.6728 0.6637 0.7533; 0.8378 0.9142 0.7562", "Y": "0.1574 0.2470 0.4848; 0.3217 0.9935 0.9790; 0.4998 0.2591 0.9842; 0.3249 0.5151 0.9954; 0.4904 0.9088 0.2439; 0.6740 0.1818 0.2410; 0.6765 0.0021 0.4966; 0.6758 0.6567 0.2392", "N": "0.0041 0.0006 0.1887; 0.1617 0.2538 0.2108; 0.9634 0.1496 0.4326; 0.1630 0.4387 0.4424; 0.9957 0.0010 0.6876; 0.1593 0.2511 0.7005; 0.0006 0.1603 0.9426; 0.1403 0.4081 0.9402; 0.0000 0.5066 0.1913; 0.1703 0.7528 0.1948; 0.0015 0.6667 0.4416; 0.1670 0.9183 0.4472; 0.9973 0.5015 0.6908; 0.1619 0.7499 0.6853; 0.0044 0.6596 0.9387; 0.1307 0.9042 0.9290; 0.3075 0.0124 0.1974; 0.4700 0.2602 0.2013; 0.3553 0.1528 0.4498; 0.4948 0.4222 0.4565; 0.3309 0.9966 0.7095; 0.4995 0.2519 0.7081; 0.3061 0.1808 0.9313; 0.5155 0.4425 0.9226; 0.3277 0.5006 0.2155; 0.4790 0.7261 0.1716; 0.3334 0.6702 0.4494; 0.4851 0.9014 0.4639; 0.3261 0.5040 0.6995; 0.5049 0.7458 0.7020; 0.3270 0.7022 0.9277; 0.5274 0.9090 0.9456; 0.6912 0.9883 0.1919; 0.8668 0.2634 0.1773; 0.6637 0.1955 0.4589; 0.8381 0.4201 0.4420; 0.6720 0.9997 0.7131; 0.8375 0.2519 0.6974; 0.6927 0.1569 0.9480; 0.8340 0.4162 0.9377; 0.6658 0.4642 0.1865; 0.8631 0.7550 0.1791; 0.6682 0.6649 0.4610; 0.8562 0.8955 0.4332; 0.6726 0.5001 0.6913; 0.8369 0.7493 0.6969; 0.6783 0.6644 0.9493; 0.8397 0.9108 0.9410"}}, "run_times": ["one phase's search with PET-MAD, and its r²SCAN+rVV10 relaxations in our DFT code, 2 runs (96 atoms): 128 to 331 s each on 8 vCPUs (AMD EPYC, Intel Xeon).", "r²SCAN+rVV10 relaxations and responses to fields and strains, for 1 phase, in our DFT code (96 atoms): 1,225 s on 16 vCPUs (Intel Xeon Platinum 8488C).", "the phases relaxed again in r²SCAN, in our DFT code, with steps from PET-MAD (96 atoms): 115 s on 8 vCPUs (Intel Xeon).", "r²SCAN relaxations and responses to fields and strains, for 1 phase, in our DFT code (96 atoms): 496 s on 16 vCPUs (Intel Xeon 6975P-C).", "the phases relaxed again in PBEsol, in our DFT code, with steps from PET-MAD (96 atoms): 42 s on 8 vCPUs (AMD EPYC).", "PBEsol relaxations and responses to fields and strains, for 1 phase, in our DFT code (96 atoms): 362 s on 16 vCPUs (Intel Xeon 6975P-C).", "the phases relaxed again in LDA, in our DFT code, with steps from PET-MAD (96 atoms): 52 s on 8 vCPUs (Intel Xeon).", "LDA relaxations and responses to fields and strains, for 1 phase, in our DFT code (96 atoms): 458 s on 16 vCPUs (AMD EPYC).", "HSE06 relaxations and responses to fields and strains, for 1 phase, in our DFT code (96 atoms): 122 s on one H100."]}